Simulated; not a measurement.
{"formula": "KIF2", "space_group": "R-3m", "property": "refractive index and optical absorption", "method": {"name": "r²SCAN with spin–orbit coupling, by independent particles, with the shift that would give HSE06's gap without the coupling, and without excitons, local fields or phonons", "program": "dft", "known_error": "In our tests it missed 15 measured gaps of compounds of Tl, Pb or Bi by 0.4 eV on average, mostly too low, and eight refractive indices were 4% too high."}, "notes": ["Each transition is smeared by 0.1 eV, which limits how well an onset is placed.", "Local fields, which are strong in a molecule or a molecular ion, would lower the index most along its bonds, and can halve the birefringence.", "The onsets share the error of HSE06's gap. In our tests on 150 semiconductors to which it gave 1 to 4 eV, HSE06 missed the measured gap by 0.3 eV on average, and was up to about 1 eV too narrow in ionic ones.", "The remaining notes are on the crystal's structure and ground state.", "The gap of a halide in r²SCAN is typically 25 to 35% too narrow, by our tests.", "With spin–orbit coupling a gap in r²SCAN is usually too narrow, so it needn't be nearer the real one than the gap without."], "structure": {"cell": {"a": 4.422, "c": 18.286}, "sites": [["K", "3a", 0, 0, 0], ["I", "3b", 0, 0, 0.5], ["F", "6c", 0, 0, 0.3844]], "relaxed_in": "r²SCAN", "starting_structure": "a calculated one from the Open Quantum Materials Database"}, "values": {"refractive_index_at_long_wavelengths": 1.6, "electronic_permittivity": 2.56, "refractive_index_at_589_nm": 1.62, "refractive_index_at_589_nm_by_polarisation": {"across c": 1.53, "along c": 1.79}, "birefringence_at_long_wavelengths": 0.243, "birefringence_at_589_nm": 0.261, "abbe_number": 34, "onset_of_direct_absorption_at_1_per_μm_eV": 5.78, "onset_above_band_gap_eV": 2.99, "onset_of_direct_absorption_at_10_per_μm_eV": 6.45, "direct_absorption_at_589_nm_per_μm": 0, "efficiency_of_an_ideal_solar_cell_0.5_μm_thick_by_direct_absorption_percent": 0.3}, "ground_state": {"method": "r²SCAN", "program": "dft", "energy_above_hull_meV_per_atom": 24, "magnetic_order": "none"}, "notes_on_the_results": {"notes": ["Every transition is moved up by 0.93 eV, which without the coupling would make the least direct gap 3.11 eV, as in HSE06. The coupling narrows r²SCAN's least direct gap by 0.29 eV, to 1.90 eV, which the shift makes 2.83 eV. It narrows r²SCAN's band gap by 0.28 eV, and the same change turns the 3.07 eV in HSE06 into 2.79 eV.", "Direct absorption that is under 1 per μm, but can still matter in a thick piece, begins at the least direct gap of 2.83 eV.", "Some polarisation reaches 1 per μm at 5.72 eV, and at 6.31 eV all of them do, a spread of 0.59 eV. By axis, it is first reached at 5.72 eV across c and 6.31 eV along c.", "Up to 10 eV, the mean ε₂, smoothed by 0.1 eV, has peaks of 9.9 at 7.5 eV, 1.3 at 8.7 eV and 2.3 at 9.5 eV.", "Sunlight (AM1.5G) offers 3.2 mA/cm² above the band gap of 2.79 eV, of which a film 500 nm thick on a mirror, with no reflection at its front, absorbs 0.1. With only the radiative loss of a perfect absorber with that gap, a film's efficiency would be 0.3%.", "Without the coupling, by the same functional and shift, absorption would reach 1 per μm at 6.06 eV, which is 2.99 eV above its band gap of 3.07 eV; the spread between polarisations would be 0.27 eV; the index at 589 nm would be 1.62; the Abbe number would be 35.2; a film's efficiency would be 0.0%."]}, "run_times": {"this_property": ["HSE06 single point with band energies (4 atoms, 108 k-points, bands at 2 k-points): 11 s on 16 vCPUs (Intel Xeon).", "r²SCAN+SOC single point with band energies (4 atoms, 108 k-points, with a search for the band edges over many further k-points): 8 s on 16 vCPUs (Intel Xeon).", "r²SCAN+SOC single point with independent-particle optics (4 atoms, 196 k-points, 24,500-point k-mesh for the optics, 80 bands): 4.5 min on 16 vCPUs (Intel Xeon).", "r²SCAN single point with independent-particle optics (4 atoms, 196 k-points, 24,500-point k-mesh for the optics, 40 bands): 22 s on 16 vCPUs (AMD EPYC).", "r²SCAN single point with independent-particle optics (4 atoms, 196 k-points, 40 bands, k·p interpolation between the k-points): 1.9 min on 4 vCPUs (Intel Xeon).", "Together these used 90 vCPU-minutes."]}}